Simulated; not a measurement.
{"formula": "V5O9", "space_group": "P-1", "property": "phonon spectrum", "method": {"name": "harmonic phonons by finite displacements in r²SCAN+U", "program": "The DFT code for the forces and phonopy 4.13 for the interpolation, with our own scripts for the force constants and sums", "known_error": "In our tests on crystals that r²SCAN makes magnetic metals, the highest optical frequency at Γ, without any longitudinal shift, was typically 4% from the measured one and at worst 19% (12 crystals), but it gave a stable ferromagnet (hcp Co) a large imaginary mode in two programs."}, "notes": ["The force constants are from frozen waves at 8 distinct wavevectors, on a superlattice that is at least 10 Å across.", "The electrons are smeared by 0.15 eV, which weakens any anomaly that comes from the Fermi surface.", "The sums over the modes are given whether or not the crystal survives to each temperature, and leave out anharmonicity, thermal expansion, the electrons' part and the spins' part.", "The k-points can move a metal's low modes far: in our tests a denser mesh raised one by half in one metal, and made a large imaginary one real in another.", "The spectrum is that of this magnetic state, and weak moments that the real metal lacks could hide an instability.", "An instability that the Fermi surface causes between the calculated wavevectors could be missed, as could a weak one to a uniform strain.", "The Debye temperature is that of a Debye spectrum with the same mean frequency, and can lie far from the usual one, which rests on the sound waves.", "The dispersion's lines are in the reciprocal axes of the conventional cell, and run from Γ up to the wave that doubles the primitive cell. A point with * is interpolated, which is least sure for the lowest branches, and can make a real mode imaginary.", "Wavevectors q are in the reciprocal axes of the conventional cell.", "The remaining notes are on the crystal's structure and ground state.", "r²SCAN+U can choose the wrong magnetic order, or give one to a crystal that really has none."], "caution": "Some of these results are doubtful; see the notes after them.", "values": {"has_imaginary_modes": false, "highest_frequency_cm-1": 735, "optical_frequencies_at_gamma_cm-1": [123, 152, 157, 163, 171, 175, 180, 185, 188, 196, 209, 209, 218, 218, 229, 238, 245, 255, 265, 267, 276, 284, 288, 294, 300, 302, 310, 314, 319, 320, 331, 337, 342, 344, 346, 351, 352, 357, 361, 368, 376, 385, 390, 407, 407, 418, 419, 421, 426, 436, 436, 443, 449, 450, 460, 471, 475, 477, 479, 490, 494, 519, 523, 530, 536, 538, 538, 547, 556, 558, 573, 578, 589, 590, 601, 607, 633, 673, 675, 702, 716], "frequencies_at_zone_boundary_cm-1": {"q = (0, 1/2, 0)": [47, 105, 114, 116, 124, 160, 166, 174, 178, 184, 185, 194, 201, 201, 214, 223, 223, 233, 237, 249, 251, 262, 270, 275, 277, 286, 289, 294, 299, 302, 306, 308, 326, 328, 330, 338, 341, 346, 348, 350, 357, 363, 370, 373, 383, 387, 402, 403, 412, 419, 424, 428, 434, 436, 442, 443, 449, 459, 465, 467, 473, 479, 489, 497, 509, 514, 525, 529, 534, 549, 554, 558, 560, 564, 572, 576, 600, 605, 623, 625, 668, 674, 695, 719], "q = (0, 1/2, 1/2)": [56, 112, 127, 128, 137, 141, 161, 166, 177, 179, 189, 193, 205, 212, 217, 224, 228, 239, 240, 244, 248, 262, 269, 274, 277, 284, 286, 290, 290, 301, 306, 317, 321, 324, 327, 332, 342, 344, 351, 355, 360, 361, 373, 377, 384, 387, 399, 409, 415, 417, 423, 430, 433, 439, 441, 444, 453, 459, 464, 466, 470, 480, 481, 497, 513, 513, 528, 534, 544, 546, 548, 553, 554, 563, 572, 581, 599, 603, 623, 626, 660, 667, 703, 721], "q = (0, 0, 1/2)": [79, 81, 96, 101, 150, 152, 156, 173, 181, 184, 186, 195, 199, 201, 206, 209, 221, 226, 226, 230, 249, 269, 270, 275, 277, 285, 298, 300, 303, 307, 313, 314, 319, 328, 335, 340, 342, 347, 350, 350, 359, 365, 380, 380, 383, 391, 398, 405, 405, 422, 424, 436, 437, 442, 443, 457, 458, 461, 468, 472, 479, 486, 492, 506, 510, 521, 526, 530, 534, 548, 549, 554, 560, 565, 580, 592, 592, 601, 602, 635, 665, 665, 704, 723], "q = (1/2, 1/2, 1/2)": [80, 110, 128, 143, 148, 158, 165, 166, 171, 176, 189, 200, 211, 216, 217, 227, 232, 232, 242, 251, 257, 258, 269, 277, 285, 290, 294, 302, 302, 310, 314, 318, 321, 323, 330, 331, 338, 339, 348, 351, 353, 359, 363, 378, 380, 386, 396, 397, 403, 407, 419, 423, 432, 434, 439, 442, 445, 450, 452, 457, 461, 474, 476, 491, 497, 512, 523, 532, 533, 543, 549, 564, 570, 570, 576, 582, 591, 602, 614, 639, 679, 687, 708, 722], "q = (1/2, 0, 0)": [90, 104, 120, 123, 131, 137, 151, 159, 168, 174, 186, 186, 194, 202, 206, 217, 221, 226, 230, 252, 253, 261, 270, 274, 277, 291, 295, 300, 303, 311, 312, 319, 320, 324, 333, 334, 343, 353, 353, 355, 358, 368, 373, 377, 383, 385, 386, 395, 406, 410, 415, 425, 435, 439, 441, 444, 445, 450, 460, 460, 469, 470, 479, 486, 502, 512, 514, 534, 538, 548, 549, 562, 567, 570, 581, 583, 592, 607, 609, 630, 667, 677, 708, 735], "q = (1/2, 0, 1/2)": [101, 115, 123, 128, 138, 146, 156, 157, 160, 176, 183, 198, 201, 204, 210, 221, 226, 235, 237, 241, 244, 253, 260, 267, 270, 281, 293, 296, 304, 312, 313, 316, 319, 325, 330, 340, 343, 344, 352, 356, 358, 364, 366, 370, 380, 385, 397, 401, 412, 417, 417, 422, 432, 439, 441, 446, 446, 451, 461, 465, 467, 473, 475, 486, 489, 512, 523, 538, 538, 549, 552, 560, 563, 571, 576, 582, 595, 599, 614, 625, 679, 682, 707, 727], "q = (1/2, 1/2, 0)": [107, 116, 139, 144, 149, 155, 160, 163, 170, 179, 182, 184, 194, 198, 217, 228, 242, 246, 250, 260, 260, 267, 273, 275, 276, 287, 291, 298, 303, 307, 313, 320, 320, 324, 332, 336, 341, 349, 350, 352, 355, 360, 364, 374, 377, 383, 393, 403, 409, 414, 415, 416, 430, 431, 439, 441, 442, 449, 451, 454, 462, 477, 479, 497, 503, 509, 521, 530, 541, 545, 554, 559, 564, 571, 579, 581, 598, 600, 610, 642, 669, 679, 707, 734]}, "dispersion_cm-1": {"(ζ, 0, 0)": {"ζ = 0": [0, 0, 0, 123, 152, 157, 163, 171, 175, 180, 185, 188, 196, 209, 209, 218, 218, 229, 238, 245, 255, 265, 267, 276, 284, 288, 295, 300, 302, 310, 314, 319, 320, 331, 337, 343, 344, 346, 351, 352, 357, 361, 368, 376, 385, 390, 407, 407, 418, 419, 421, 426, 436, 436, 443, 449, 450, 460, 471, 475, 477, 479, 490, 494, 519, 523, 530, 536, 538, 538, 547, 556, 558, 573, 578, 589, 590, 601, 607, 633, 673, 675, 702, 716], "ζ = 1/4*": [60, 70, 106, 118, 134, 152, 156, 168, 174, 180, 187, 190, 198, 202, 209, 212, 220, 227, 243, 253, 254, 264, 266, 271, 278, 287, 291, 302, 305, 308, 313, 321, 326, 328, 334, 336, 343, 348, 350, 355, 358, 368, 371, 377, 380, 389, 393, 405, 411, 416, 418, 429, 431, 437, 441, 448, 452, 453, 458, 466, 473, 476, 486, 491, 503, 518, 521, 534, 537, 544, 552, 555, 560, 570, 582, 589, 594, 602, 610, 633, 668, 675, 706, 728], "ζ = 1/2": [90, 104, 120, 123, 131, 137, 151, 159, 168, 174, 186, 186, 194, 202, 206, 217, 221, 226, 230, 252, 253, 261, 270, 274, 277, 291, 295, 300, 303, 311, 312, 319, 320, 324, 333, 334, 343, 353, 353, 355, 358, 368, 373, 377, 383, 385, 386, 395, 406, 410, 415, 425, 435, 439, 441, 444, 445, 450, 460, 460, 469, 470, 479, 486, 502, 512, 514, 534, 538, 548, 549, 562, 567, 570, 581, 583, 592, 607, 609, 630, 667, 677, 708, 735]}, "(0, ζ, 0)": {"ζ = 0": [0, 0, 0, 123, 152, 157, 163, 171, 175, 180, 185, 188, 196, 209, 209, 218, 218, 229, 238, 245, 255, 265, 267, 276, 284, 288, 295, 300, 302, 310, 314, 319, 320, 331, 337, 343, 344, 346, 351, 352, 357, 361, 368, 376, 385, 390, 407, 407, 418, 419, 421, 426, 436, 436, 443, 449, 450, 460, 471, 475, 477, 479, 490, 494, 519, 523, 530, 536, 538, 538, 547, 556, 558, 573, 578, 589, 590, 601, 607, 633, 673, 675, 702, 716], "ζ = 1/4*": [52, 59, 103, 109, 146, 157, 162, 165, 169, 181, 186, 190, 198, 206, 207, 222, 232, 238, 242, 246, 252, 263, 267, 277, 279, 280, 285, 294, 300, 303, 314, 319, 323, 331, 335, 335, 341, 344, 346, 356, 359, 364, 371, 377, 385, 393, 403, 406, 410, 417, 422, 428, 437, 438, 441, 447, 451, 458, 465, 468, 473, 484, 485, 496, 512, 519, 528, 530, 534, 549, 552, 554, 562, 567, 579, 584, 588, 606, 615, 629, 671, 675, 698, 718], "ζ = 1/2": [47, 105, 114, 116, 124, 160, 166, 174, 178, 184, 185, 194, 201, 201, 214, 223, 223, 233, 237, 249, 251, 262, 270, 275, 277, 286, 289, 294, 299, 302, 306, 308, 326, 328, 330, 338, 341, 346, 348, 350, 357, 363, 370, 373, 383, 387, 402, 403, 412, 419, 424, 428, 434, 436, 442, 443, 449, 459, 465, 467, 473, 479, 489, 497, 509, 514, 525, 529, 534, 549, 554, 558, 560, 564, 572, 576, 600, 605, 623, 625, 668, 674, 695, 719]}, "(0, 0, ζ)": {"ζ = 0": [0, 0, 0, 123, 152, 157, 163, 171, 175, 180, 185, 188, 196, 209, 209, 218, 218, 229, 238, 245, 255, 265, 267, 276, 284, 288, 295, 300, 302, 310, 314, 319, 320, 331, 337, 343, 344, 346, 351, 352, 357, 361, 368, 376, 385, 390, 407, 407, 418, 419, 421, 426, 436, 436, 443, 449, 450, 460, 471, 475, 477, 479, 490, 494, 519, 523, 530, 536, 538, 538, 547, 556, 558, 573, 578, 589, 590, 601, 607, 633, 673, 675, 702, 716], "ζ = 1/4*": [43, 49, 85, 115, 133, 157, 165, 172, 174, 186, 188, 192, 197, 200, 210, 216, 221, 231, 234, 240, 252, 257, 267, 276, 283, 290, 294, 300, 305, 308, 310, 317, 323, 330, 334, 339, 344, 348, 350, 353, 360, 364, 370, 377, 386, 388, 403, 408, 411, 421, 424, 431, 434, 442, 445, 450, 454, 459, 472, 475, 477, 481, 491, 497, 517, 526, 526, 529, 537, 544, 551, 553, 558, 570, 579, 590, 591, 601, 605, 634, 668, 671, 702, 720], "ζ = 1/2": [79, 81, 96, 101, 150, 152, 156, 173, 181, 184, 186, 195, 199, 201, 206, 209, 221, 226, 226, 230, 249, 269, 270, 275, 277, 285, 298, 300, 303, 307, 313, 314, 319, 328, 335, 340, 342, 347, 350, 350, 359, 365, 380, 380, 383, 391, 398, 405, 405, 422, 424, 436, 437, 442, 443, 457, 458, 461, 468, 472, 479, 486, 492, 506, 510, 521, 526, 530, 534, 548, 549, 554, 560, 565, 580, 592, 592, 601, 602, 635, 665, 665, 704, 723]}}, "density_of_states": {"bin_width_cm-1": 40, "percent_of_modes": [0, 1, 2, 5, 7, 7, 7, 9, 10, 8, 9, 9, 4, 7, 6, 3, 2, 2, 1]}, "mean_frequency_cm-1": 377, "mean_frequency_by_element_cm-1": {"V": 294, "O": 423}, "debye_temperature_of_the_mean_frequency_K": 724, "widest_gap_cm-1": 18, "branch_groups": [{"branches": 80, "range_cm-1": [0, 642], "kinetic_energy_percent": {"O": 64, "V": 36}}, {"branches": 2, "range_cm-1": [660, 687], "kinetic_energy_percent": {"O": 80, "V": 20}}, {"branches": 1, "range_cm-1": [695, 708], "kinetic_energy_percent": {"O": 75, "V": 25}}, {"branches": 1, "range_cm-1": [716, 735], "kinetic_energy_percent": {"O": 78, "V": 22}}], "zero_point_energy_meV_per_atom": 70.2, "vibrational_free_energy_meV_per_atom": {"50 K": 70, "100 K": 69, "200 K": 63, "298 K": 50, "600 K": -25, "1000 K": -181}, "vibrational_entropy_J_per_K_mol_atoms": {"50 K": 0.5, "100 K": 2.6, "200 K": 9.4, "298 K": 16.1, "600 K": 30.9, "1000 K": 43.1}, "isochoric_heat_capacity_J_per_K_mol_atoms": {"50 K": 1.3, "100 K": 5.7, "200 K": 14.2, "298 K": 18.8, "600 K": 23.1, "1000 K": 24.2}, "isochoric_specific_heat_at_298_K_J_per_g_K": 0.659, "mean_on_site_force_constant_N_per_m": {"V": 318, "O": 188}, "rms_displacement_along_one_axis_at_298_K_Å": {"V": 0.063, "O": 0.074}, "rms_displacement_along_one_axis_at_0_K_Å": {"V": 0.038, "O": 0.054}, "rms_displacement_by_axis_at_298_K_Å": {"V": {"a": 0.065, "b": 0.061, "c": 0.061}, "O": {"a": 0.075, "b": 0.074, "c": 0.074}}}, "measured": ["Measured: standard entropy 258.74 J/(mol K) (298 K)."], "structure": {"cell": {"a": 5.5, "b": 6.962, "c": 8.405, "alpha": 70.55, "beta": 74.75, "gamma": 71.83}, "sites": [["V", "1a", 0, 0, 0], ["V", "1c", 0, 0.5, 0], ["V", "2i", 0.2659, 0.1832, 0.5754], ["V", "2i", 0.2781, 0.6776, 0.5833], ["V", "2i", 0.3599, 0.6634, 0.1962], ["V", "2i", 0.3594, 0.1449, 0.2125], ["O", "2i", 0.0281, 0.688, 0.756], ["O", "2i", 0.0636, 0.7022, 0.4194], ["O", "2i", 0.0907, 0.696, 0.0789], ["O", "2i", 0.2526, 0.9631, 0.136], ["O", "2i", 0.2873, 0.9961, 0.7942], ["O", "2i", 0.3113, 0.9643, 0.4647], ["O", "2i", 0.3718, 0.3498, 0.9772], ["O", "2i", 0.4087, 0.3488, 0.3269], ["O", "2i", 0.419, 0.3679, 0.633]], "relaxed_in": "r²SCAN+U (U = 1 eV on V)", "starting_structure": "a measured one from the Crystallography Open Database"}, "ground_state": {"method": "r²SCAN+U", "program": "dft", "energy_above_hull_meV_per_atom": 1, "magnetic_order": "ferromagnetic"}, "notes_on_the_results": {"notes": ["The zone's boundary is listed only where a wave doubles the cell. The softest mode there has 72% of its kinetic energy on V and 28% on O. V moves furthest.", "It's calculated as a metal, without LO–TO splitting, so if the real crystal has a gap, the top of each band of modes may be too low.", "The forces are those of its calculated ferromagnetic order at 0 K.", "The remaining notes are on the crystal's structure and ground state.", "The crystal comes out as a metal with its U, which suits insulators: a U favours moments, and an order of charges or orbitals that would open a gap can be missed."]}, "run_times": {"this_property": ["r²SCAN+U single point, 397 runs (spin-polarised): from 64 s (28 atoms, 192 k-points) to 17 min (56 atoms, 96 k-points) on 16 vCPUs, summing to 45 h.", "phonopy, phonon spectrum and thermal properties from given force constants (28 atoms): 5 s on 4 vCPUs (Intel Xeon).", "phonopy, phonon density of states from given force constants (28 atoms): 2 s on 4 vCPUs (Intel Xeon).", "phonopy, phonon dispersion from given force constants (28 atoms): 2 s on 4 vCPUs (Intel Xeon).", "Together these used 723 vCPU-hours."]}}